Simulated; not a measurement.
{"formula": "BiAsSe3", "space_group": "P2_1/m", "property": "spin–orbit splittings at the band edges", "method": {"name": "r²SCAN with spin–orbit coupling", "program": "dft", "known_error": "In our tests on 11 semiconductors with no atom heavier than tellurium, r²SCAN's split-off energies were typically 5% under the measured ones (in Carrier and Wei, arXiv:cond-mat/0403409), while its gaps are usually too narrow, and its spin splittings have had only one test against measurement (Sakano et al., arXiv:1205.3005)."}, "notes": ["The bands, and so the gap, were made self-consistent with spin–orbit coupling, with no atom moved.", "The crystal has an inversion, which with time reversal keeps every level twofold, so no band's spins are split.", "Coordinates of k are in the reciprocal axes of the conventional cell.", "The remaining notes are on the crystal's structure and ground state.", "The ground state's two gaps alone don't show whether spin–orbit coupling has inverted the bands.", "Without spin–orbit coupling, the gap in r²SCAN+rVV10 of a compound of Pb, Bi or Po can be far wider than the real one, as it is in PbTe and Bi₂Te₃.", "With spin–orbit coupling a gap in r²SCAN+rVV10 is usually too narrow, unless the bands are inverted, so it needn't be nearer the real one than the gap without."], "caution": "Some of these results are doubtful; see the notes after them.", "values": {"r²SCAN_gap_without_the_coupling_eV": 0.54, "r²SCAN_gap_with_the_coupling_eV": 0.15, "valence_top_at": "near k = (0.16, 0, −0.02)", "conduction_bottom_at": "zone-boundary point k = (0.5, 0, −0.5)", "valence_spin_splitting_meV": 0, "valence_spin_splitting_coefficient_α_eV_Å": 0, "conduction_spin_splitting_meV": 0, "conduction_spin_splitting_coefficient_α_eV_Å": 0}, "structure": {"cell": {"a": 6.305, "b": 3.93, "c": 10.842, "beta": 96.2}, "sites": [["Bi", "2e", 0.1861, 0.25, 0.1335], ["As", "2e", 0.2596, 0.25, 0.4812], ["Se", "2e", 0.577, 0.25, 0.3692], ["Se", "2e", 0.7568, 0.25, 0.055], ["Se", "2e", 0.9303, 0.25, 0.6738]], "relaxed_in": "r²SCAN+rVV10", "starting_structure": "a calculated one from the Alexandria database"}, "ground_state": {"method": "r²SCAN+rVV10", "program": "dft", "energy_above_hull_meV_per_atom": 66, "magnetic_order": "none"}, "notes_on_the_results": {"notes": ["In so narrow a gap the coupling may have inverted the bands, which this calculation doesn't check.", "Without the coupling, the conduction edge at the zone-boundary point k = (0.5, 0, −0.5) has three levels within 817 meV. With it, the second pair of levels there lies 961 meV higher than the first, and the third 1.45 eV higher. The closest fit to one threefold level has a split-off energy of 996 meV. That doesn't count as a value, since levels so far apart may be unrelated, and fit by chance.", "Without the coupling, the valence edge isn't a threefold level that lies clear of the other bands, so it gets no split-off energy."]}, "run_times": {"this_property": ["r²SCAN single point, 2 runs (10 atoms): 9 s (36 k-points) and 19 s (150 k-points) on 4 vCPUs (AMD EPYC).", "r²SCAN single point with band energies (10 atoms, 80 k-points, bands at 144 k-points): 12 s on 16 vCPUs (AMD EPYC).", "r²SCAN single point with band energies (10 atoms, 80 k-points, bands at 42 k-points): 21 s on 4 vCPUs (AMD EPYC).", "r²SCAN+SOC single point with band energies (10 atoms, 60 k-points, with a search for the band edges over many further k-points): 18 s on 16 vCPUs (AMD EPYC).", "Together these used 11 vCPU-minutes."]}}